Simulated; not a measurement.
{"formula": "Rb3OBr", "space_group": "Pm-3m", "property": "band gap", "method": {"name": "HSE06, without phonons or spin–orbit coupling, but for the values that name the coupling", "program": "dft", "known_error": "In our tests on 150 semiconductors to which it gave 1 to 4 eV, HSE06 missed the measured gap by 0.3 eV on average, and was up to about 1 eV too narrow in ionic ones."}, "notes": ["The remaining notes are on the crystal's structure and ground state.", "A real form can lie above another if it is made at high pressure or temperature. DFT can also misrank two forms, as r²SCAN puts rutile above anatase, and hcp Co above bcc."], "caution": "The crystal's structure or ground state is in some doubt; see the notes after the results.", "structure": {"cell": {"a": 5.426}, "sites": [["Rb", "3c", 0, 0.5, 0.5], ["O", "1b", 0.5, 0.5, 0.5], ["Br", "1a", 0, 0, 0]], "relaxed_in": "r²SCAN+rVV10", "starting_structure": "a calculated one from the Materials Project"}, "values": {"band_gap_eV": 1.61, "gap_type": "direct", "valence_top_at": "Γ", "conduction_bottom_at": "Γ", "least_direct_gap_eV": 1.61, "band_gap_with_spin_orbit_eV": 1.6}, "ground_state": {"method": "r²SCAN+rVV10", "program": "dft", "energy_above_hull_meV_per_atom": 24, "band_gap_eV": 0.74, "magnetic_order": "none"}, "notes_on_the_results": {"notes": ["The gap with spin–orbit coupling is HSE06's, less the 0.01 eV that the coupling takes from the gap in r²SCAN on this structure.", "The remaining notes are on the crystal's structure and ground state.", "The crystal lies 24 meV per atom above another structure of this formula, one built by analogy with a form of Rb₃OCl, in space group Pnma."]}, "run_times": {"this_property": ["HSE06 single point with band energies (5 atoms, 5×5×5 k-mesh, bands at 2 k-points): 12 s on 16 vCPUs (AMD EPYC).", "r²SCAN single point, 2 runs (5 atoms): 5 s (54 k-points) and 6 s (256 k-points) on 4 vCPUs (AMD EPYC).", "r²SCAN single point with band energies, 2 runs (5 atoms, 128 k-points): 6 s (bands at 2 k-points) and 8 s (bands at 48 k-points) on 4 vCPUs (AMD EPYC).", "r²SCAN+SOC single point with band energies (5 atoms, 5×5×5 k-mesh, with a search for the band edges over many further k-points): 6 s on 16 vCPUs (AMD EPYC).", "Together these used 6.5 vCPU-minutes.", "Of these, the runs added for a study of the band edges with spin–orbit coupling (methods run: r²SCAN, r²SCAN+SOC) used 3.3 vCPU-minutes.", "A calculation may also rest on runs that weren't added for it."]}}